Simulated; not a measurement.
{"formula": "Fe5Co6Ga", "space_group": "Immm", "property": "Bader charges", "method": {"name": "r²SCAN, with Bader's analysis of the density", "program": "our DFT code", "known_error": "In our tests on over 100 crystals, our DFT code's and VASP's mean charges of an element differed by 0.01 e in the median, and by about 0.3 e at most, in perchlorates, where our DFT code's match a calculation with all the electrons."}, "notes": ["A Bader charge is not an oxidation state: in a salt it's usually smaller, and in an alloy it also counts how the atoms share the space.", "Our own script averages the atoms' charges, and gives any maximum of the density on a bond between two like atoms of a non-metal or metalloid to those atoms.", "Electrons between the atoms, as in an electride, count as an atom's unless the density has a maximum there.", "The remaining notes are on the crystal's structure and ground state.", "r²SCAN can give a metal moments that are too large, or that the real one lacks, and can choose the wrong order."], "structure": {"cell": {"a": 4.017, "b": 5.682, "c": 12.067}, "sites": [["Fe", "2a", 0, 0, 0], ["Fe", "4i", 0, 0, 0.3347], ["Fe", "4j", 0.5, 0, 0.167], ["Co", "4h", 0, 0.257, 0.5], ["Co", "8l", 0, 0.2463, 0.1693], ["Ga", "2d", 0.5, 0, 0.5]], "relaxed_in": "r²SCAN", "starting_structure": "a calculated one from the Alexandria database"}, "values": {"mean_charges_e": {"Fe": 0.29, "Co": -0.27, "Ga": 0.15}, "mean_basin_volumes_Å3": {"Fe": 10.8, "Co": 11.9, "Ga": 12.1}}, "ground_state": {"method": "r²SCAN", "program": "our DFT code", "energy_above_hull_meV_per_atom": 0, "magnetic_order": "ferromagnetic"}, "run_times": {"this_property": ["Our DFT code, r²SCAN single point with Bader charges (12 atoms, 576 k-points, spin-polarised): 48 s on 16 vCPUs (AMD EPYC)."]}}